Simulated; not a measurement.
{"series": "A molecule breaks one of a surface atom's bonds (the proton's relay: none; the surface: Si(111), with one H on each top Si atom; the site: 1; the bond: to *Si (a back bond); the atom's end groups: F; the atom's bonds to the solid: 3)", "what_changes": "the etchant", "about": "These values are gathered from the members' own records, and the series may have further members that aren't given here. A pair of members is compared in the methods that have both. The methods disagree on it if two put it in opposite orders, each by more than any stated margin, and it's otherwise too close to tell if one is within that margin. Signs are counted likewise. A percentage is null where the mean size is within the margin. Agreement between methods doesn't show that they're right.", "quantities": [{"quantity": "the barrier from the lowest earlier minimum on the surface to the saddle, in eV", "methods_and_checks": [{"for": ["F₂", "H₂O₂"], "about": "Plane-wave PAW DFT on slabs in the DFT code, with no zero-point terms. A learned potential proposed the structures, r²SCAN+rVV10 converged them, and any other method is a single point on those. Where 17 saddles from the same search were set against experiments, mostly for small molecules on silicon and metals, r²SCAN+rVV10's energy from the gas was off by 0.38 eV on average (70% of their mean size), and too low in 16. Against seven measured activation energies of eliminations from silanes, halodisilanes and germanes in the gas, r²SCAN+rVV10 with zero-point terms was off by 0.18 eV on average (8%), and missed our mark on the changes between like reactions (0.28 eV off, or about 100% of their mean size). On those molecules ωB97M-V (7%) and CCSD(T) (5%) met our marks. The highest step of one atom's removal didn't predict the measured activation energies of eight whole etches of Si and SiO₂, and missed our mark. Three of those, all by halogens or their atoms, had a stage for which no path to a stable product was found, and the other five were off by 0.8 eV on average (about 80%). RPBE has no dispersion term, so can put a state that dispersion binds, as it does a large adsorbed molecule, far too high. The methods' agreement is therefore also counted without it."}, {"for": ["HCl", "HF", "H₂O"], "about": "Plane-wave PAW DFT on slabs in the DFT code, with no zero-point terms. A learned potential proposed the structures, r²SCAN+rVV10 converged them, and any other method is a single point on those. Where 17 saddles from the same search were set against experiments, mostly for small molecules on silicon and metals, r²SCAN+rVV10's energy from the gas was off by 0.38 eV on average (70% of their mean size), and too low in 16. Against seven measured activation energies of eliminations from silanes, halodisilanes and germanes in the gas, r²SCAN+rVV10 with zero-point terms was off by 0.18 eV on average (8%), and missed our mark on the changes between like reactions (0.28 eV off, or about 100% of their mean size). On those molecules ωB97M-V (7%) and CCSD(T) (5%) met our marks. The highest step of one atom's removal didn't predict the measured activation energies of eight whole etches of Si and SiO₂, and missed our mark. Three of those, all by halogens or their atoms, had a stage for which no path to a stable product was found, and the other five were off by 0.8 eV on average (about 80%). RPBE has no dispersion term, so can put a state that dispersion binds, as it does a large adsorbed molecule, far too high. The methods' agreement is therefore also counted without it. A value “on a cluster” is a hybrid's on the slab, corrected to the named method on a cluster that is cut from it, and so isn't independent of that hybrid's."}], "members": [{"member": "F₂", "note": "No path was found. A search for the etchant's first reaction there has a record of its own. In the surface after the step F74 lies 1.6 Å under Si46, where it may not get directly from the gas."}, {"member": "HCl", "r²SCAN+rVV10": 1.74, "CCSD(T) on a cluster": 2.08, "HSE06-D3(BJ)": 1.91, "rev-vdW-DF2": 1.68, "RPBE": 2.07, "ωB97M-V": 1.99}, {"member": "HF", "r²SCAN+rVV10": 1.75, "CCSD(T) on a cluster": 2.16, "HSE06-D3(BJ)": 1.99, "rev-vdW-DF2": 1.75, "RPBE": 1.98, "ωB97M-V": 2.0}, {"member": "H₂O", "r²SCAN+rVV10": 1.63, "CCSD(T) on a cluster": 1.93, "HSE06-D3(BJ)": 1.8, "rev-vdW-DF2": 1.65, "RPBE": 1.99, "ωB97M-V": 1.8}, {"member": "H₂O₂", "note": "No path was found. A search for the etchant's first reaction there has a record of its own."}], "agreement": {"margin": 0.03, "all methods but CCSD(T) on a cluster and RPBE": {"on_each_member's_sign": {"agree": 3, "disagree": 0}, "on_each_pair's_order": {"agree": 1, "disagree": 0, "too_close_to_tell": 2}}, "all methods": {"on_each_member's_sign": {"agree": 3, "disagree": 0}, "on_each_pair's_order": {"agree": 0, "disagree": 1, "too_close_to_tell": 2}}, "HSE06-D3(BJ) against r²SCAN+rVV10": {"on_each_member's_sign": {"agree": 3, "disagree": 0}, "on_each_pair's_order": {"agree": 2, "disagree": 0, "too_close_to_tell": 1}, "mean_difference": 0.193, "mean_absolute_difference_as_percent_of_the_mean_size": 11.3, "mean_absolute_difference_in_changes_between_members_as_percent_of_their_mean_size": 58.3}, "rev-vdW-DF2 against r²SCAN+rVV10": {"on_each_member's_sign": {"agree": 3, "disagree": 0}, "on_each_pair's_order": {"agree": 1, "disagree": 0, "too_close_to_tell": 2}, "mean_difference": -0.0133, "mean_absolute_difference_as_percent_of_the_mean_size": 1.6, "mean_absolute_difference_in_changes_between_members_as_percent_of_their_mean_size": 66.7}, "ωB97M-V against r²SCAN+rVV10": {"on_each_member's_sign": {"agree": 3, "disagree": 0}, "on_each_pair's_order": {"agree": 2, "disagree": 0, "too_close_to_tell": 1}, "mean_difference": 0.223, "mean_absolute_difference_as_percent_of_the_mean_size": 13.1, "mean_absolute_difference_in_changes_between_members_as_percent_of_their_mean_size": 66.7}, "CCSD(T) on a cluster against r²SCAN+rVV10": {"on_each_member's_sign": {"agree": 3, "disagree": 0}, "on_each_pair's_order": {"agree": 2, "disagree": 0, "too_close_to_tell": 1}, "mean_difference": 0.35, "mean_absolute_difference_as_percent_of_the_mean_size": 20.5, "mean_absolute_difference_in_changes_between_members_as_percent_of_their_mean_size": 91.7}, "RPBE against r²SCAN+rVV10": {"on_each_member's_sign": {"agree": 3, "disagree": 0}, "on_each_pair's_order": {"agree": 1, "disagree": 0, "too_close_to_tell": 2}, "mean_difference": 0.307, "mean_absolute_difference_as_percent_of_the_mean_size": 18.0, "mean_absolute_difference_in_changes_between_members_as_percent_of_their_mean_size": 108.3}}}, {"quantity": "the largest rise on the whole way from the reactants to the products, any desorption included, in eV", "methods_and_checks": [{"for": ["F₂", "H₂O₂"], "about": "Plane-wave PAW DFT on slabs in the DFT code, with no zero-point terms. A learned potential proposed the structures, r²SCAN+rVV10 converged them, and any other method is a single point on those. Where 17 saddles from the same search were set against experiments, mostly for small molecules on silicon and metals, r²SCAN+rVV10's energy from the gas was off by 0.38 eV on average (70% of their mean size), and too low in 16. Against seven measured activation energies of eliminations from silanes, halodisilanes and germanes in the gas, r²SCAN+rVV10 with zero-point terms was off by 0.18 eV on average (8%), and missed our mark on the changes between like reactions (0.28 eV off, or about 100% of their mean size). On those molecules ωB97M-V (7%) and CCSD(T) (5%) met our marks. The highest step of one atom's removal didn't predict the measured activation energies of eight whole etches of Si and SiO₂, and missed our mark. Three of those, all by halogens or their atoms, had a stage for which no path to a stable product was found, and the other five were off by 0.8 eV on average (about 80%). RPBE has no dispersion term, so can put a state that dispersion binds, as it does a large adsorbed molecule, far too high. The methods' agreement is therefore also counted without it."}, {"for": ["HCl", "HF", "H₂O"], "about": "Plane-wave PAW DFT on slabs in the DFT code, with no zero-point terms. A learned potential proposed the structures, r²SCAN+rVV10 converged them, and any other method is a single point on those. Where 17 saddles from the same search were set against experiments, mostly for small molecules on silicon and metals, r²SCAN+rVV10's energy from the gas was off by 0.38 eV on average (70% of their mean size), and too low in 16. Against seven measured activation energies of eliminations from silanes, halodisilanes and germanes in the gas, r²SCAN+rVV10 with zero-point terms was off by 0.18 eV on average (8%), and missed our mark on the changes between like reactions (0.28 eV off, or about 100% of their mean size). On those molecules ωB97M-V (7%) and CCSD(T) (5%) met our marks. The highest step of one atom's removal didn't predict the measured activation energies of eight whole etches of Si and SiO₂, and missed our mark. Three of those, all by halogens or their atoms, had a stage for which no path to a stable product was found, and the other five were off by 0.8 eV on average (about 80%). RPBE has no dispersion term, so can put a state that dispersion binds, as it does a large adsorbed molecule, far too high. The methods' agreement is therefore also counted without it. A value “on a cluster” is a hybrid's on the slab, corrected to the named method on a cluster that is cut from it, and so isn't independent of that hybrid's."}], "members": [{"member": "F₂", "note": "No path was found. A search for the etchant's first reaction there has a record of its own. In the surface after the step F74 lies 1.6 Å under Si46, where it may not get directly from the gas."}, {"member": "HCl", "r²SCAN+rVV10": 1.74, "CCSD(T) on a cluster": 2.08, "HSE06-D3(BJ)": 1.91, "rev-vdW-DF2": 1.68, "RPBE": 2.07, "ωB97M-V": 1.99}, {"member": "HF", "r²SCAN+rVV10": 1.75, "CCSD(T) on a cluster": 2.16, "HSE06-D3(BJ)": 1.99, "rev-vdW-DF2": 1.75, "RPBE": 1.98, "ωB97M-V": 2.0}, {"member": "H₂O", "r²SCAN+rVV10": 1.63, "CCSD(T) on a cluster": 1.93, "HSE06-D3(BJ)": 1.8, "rev-vdW-DF2": 1.65, "RPBE": 1.99, "ωB97M-V": 1.8}, {"member": "H₂O₂", "note": "No path was found. A search for the etchant's first reaction there has a record of its own."}], "agreement": {"margin": 0.03, "all methods but CCSD(T) on a cluster and RPBE": {"on_each_member's_sign": {"agree": 3, "disagree": 0}, "on_each_pair's_order": {"agree": 1, "disagree": 0, "too_close_to_tell": 2}}, "all methods": {"on_each_member's_sign": {"agree": 3, "disagree": 0}, "on_each_pair's_order": {"agree": 0, "disagree": 1, "too_close_to_tell": 2}}, "HSE06-D3(BJ) against r²SCAN+rVV10": {"on_each_member's_sign": {"agree": 3, "disagree": 0}, "on_each_pair's_order": {"agree": 2, "disagree": 0, "too_close_to_tell": 1}, "mean_difference": 0.193, "mean_absolute_difference_as_percent_of_the_mean_size": 11.3, "mean_absolute_difference_in_changes_between_members_as_percent_of_their_mean_size": 58.3}, "rev-vdW-DF2 against r²SCAN+rVV10": {"on_each_member's_sign": {"agree": 3, "disagree": 0}, "on_each_pair's_order": {"agree": 1, "disagree": 0, "too_close_to_tell": 2}, "mean_difference": -0.0133, "mean_absolute_difference_as_percent_of_the_mean_size": 1.6, "mean_absolute_difference_in_changes_between_members_as_percent_of_their_mean_size": 66.7}, "ωB97M-V against r²SCAN+rVV10": {"on_each_member's_sign": {"agree": 3, "disagree": 0}, "on_each_pair's_order": {"agree": 2, "disagree": 0, "too_close_to_tell": 1}, "mean_difference": 0.223, "mean_absolute_difference_as_percent_of_the_mean_size": 13.1, "mean_absolute_difference_in_changes_between_members_as_percent_of_their_mean_size": 66.7}, "CCSD(T) on a cluster against r²SCAN+rVV10": {"on_each_member's_sign": {"agree": 3, "disagree": 0}, "on_each_pair's_order": {"agree": 2, "disagree": 0, "too_close_to_tell": 1}, "mean_difference": 0.35, "mean_absolute_difference_as_percent_of_the_mean_size": 20.5, "mean_absolute_difference_in_changes_between_members_as_percent_of_their_mean_size": 91.7}, "RPBE against r²SCAN+rVV10": {"on_each_member's_sign": {"agree": 3, "disagree": 0}, "on_each_pair's_order": {"agree": 1, "disagree": 0, "too_close_to_tell": 2}, "mean_difference": 0.307, "mean_absolute_difference_as_percent_of_the_mean_size": 18.0, "mean_absolute_difference_in_changes_between_members_as_percent_of_their_mean_size": 108.3}}}, {"quantity": "the saddle's energy from the gas, in eV", "methods_and_checks": [{"for": ["F₂", "H₂O₂"], "about": "Plane-wave PAW DFT on slabs in the DFT code, with no zero-point terms. A learned potential proposed the structures, r²SCAN+rVV10 converged them, and any other method is a single point on those. Where 17 saddles from the same search were set against experiments, mostly for small molecules on silicon and metals, r²SCAN+rVV10's energy from the gas was off by 0.38 eV on average (70% of their mean size), and too low in 16. Against seven measured activation energies of eliminations from silanes, halodisilanes and germanes in the gas, r²SCAN+rVV10 with zero-point terms was off by 0.18 eV on average (8%), and missed our mark on the changes between like reactions (0.28 eV off, or about 100% of their mean size). On those molecules ωB97M-V (7%) and CCSD(T) (5%) met our marks. The highest step of one atom's removal didn't predict the measured activation energies of eight whole etches of Si and SiO₂, and missed our mark. Three of those, all by halogens or their atoms, had a stage for which no path to a stable product was found, and the other five were off by 0.8 eV on average (about 80%). RPBE has no dispersion term, so can put a state that dispersion binds, as it does a large adsorbed molecule, far too high. The methods' agreement is therefore also counted without it."}, {"for": ["HCl", "HF", "H₂O"], "about": "Plane-wave PAW DFT on slabs in the DFT code, with no zero-point terms. A learned potential proposed the structures, r²SCAN+rVV10 converged them, and any other method is a single point on those. Where 17 saddles from the same search were set against experiments, mostly for small molecules on silicon and metals, r²SCAN+rVV10's energy from the gas was off by 0.38 eV on average (70% of their mean size), and too low in 16. Against seven measured activation energies of eliminations from silanes, halodisilanes and germanes in the gas, r²SCAN+rVV10 with zero-point terms was off by 0.18 eV on average (8%), and missed our mark on the changes between like reactions (0.28 eV off, or about 100% of their mean size). On those molecules ωB97M-V (7%) and CCSD(T) (5%) met our marks. The highest step of one atom's removal didn't predict the measured activation energies of eight whole etches of Si and SiO₂, and missed our mark. Three of those, all by halogens or their atoms, had a stage for which no path to a stable product was found, and the other five were off by 0.8 eV on average (about 80%). RPBE has no dispersion term, so can put a state that dispersion binds, as it does a large adsorbed molecule, far too high. The methods' agreement is therefore also counted without it. A value “on a cluster” is a hybrid's on the slab, corrected to the named method on a cluster that is cut from it, and so isn't independent of that hybrid's."}], "members": [{"member": "F₂", "note": "No path was found. A search for the etchant's first reaction there has a record of its own. In the surface after the step F74 lies 1.6 Å under Si46, where it may not get directly from the gas."}, {"member": "HCl", "r²SCAN+rVV10": 1.54, "CCSD(T) on a cluster": 1.87, "HSE06-D3(BJ)": 1.66, "rev-vdW-DF2": 1.47, "RPBE": 2.04, "ωB97M-V": 1.78}, {"member": "HF", "r²SCAN+rVV10": 1.46, "CCSD(T) on a cluster": 1.9, "HSE06-D3(BJ)": 1.71, "rev-vdW-DF2": 1.48, "RPBE": 1.89, "ωB97M-V": 1.73}, {"member": "H₂O", "r²SCAN+rVV10": 1.43, "CCSD(T) on a cluster": 1.73, "HSE06-D3(BJ)": 1.59, "rev-vdW-DF2": 1.46, "RPBE": 1.99, "ωB97M-V": 1.59}, {"member": "H₂O₂", "note": "No path was found. A search for the etchant's first reaction there has a record of its own."}], "agreement": {"margin": 0.03, "all methods but CCSD(T) on a cluster and RPBE": {"on_each_member's_sign": {"agree": 3, "disagree": 0}, "on_each_pair's_order": {"agree": 0, "disagree": 1, "too_close_to_tell": 2}}, "all methods": {"on_each_member's_sign": {"agree": 3, "disagree": 0}, "on_each_pair's_order": {"agree": 0, "disagree": 2, "too_close_to_tell": 1}}, "HSE06-D3(BJ) against r²SCAN+rVV10": {"on_each_member's_sign": {"agree": 3, "disagree": 0}, "on_each_pair's_order": {"agree": 1, "disagree": 1, "too_close_to_tell": 1}, "mean_difference": 0.177, "mean_absolute_difference_as_percent_of_the_mean_size": 12.0, "mean_absolute_difference_in_changes_between_members_as_percent_of_their_mean_size": 118.2}, "rev-vdW-DF2 against r²SCAN+rVV10": {"on_each_member's_sign": {"agree": 3, "disagree": 0}, "on_each_pair's_order": {"agree": 0, "disagree": 0, "too_close_to_tell": 3}, "mean_difference": -0.00667, "mean_absolute_difference_as_percent_of_the_mean_size": 2.7, "mean_absolute_difference_in_changes_between_members_as_percent_of_their_mean_size": 90.9}, "ωB97M-V against r²SCAN+rVV10": {"on_each_member's_sign": {"agree": 3, "disagree": 0}, "on_each_pair's_order": {"agree": 2, "disagree": 0, "too_close_to_tell": 1}, "mean_difference": 0.223, "mean_absolute_difference_as_percent_of_the_mean_size": 15.1, "mean_absolute_difference_in_changes_between_members_as_percent_of_their_mean_size": 100.0}, "CCSD(T) on a cluster against r²SCAN+rVV10": {"on_each_member's_sign": {"agree": 3, "disagree": 0}, "on_each_pair's_order": {"agree": 1, "disagree": 0, "too_close_to_tell": 2}, "mean_difference": 0.357, "mean_absolute_difference_as_percent_of_the_mean_size": 24.2, "mean_absolute_difference_in_changes_between_members_as_percent_of_their_mean_size": 127.3}, "RPBE against r²SCAN+rVV10": {"on_each_member's_sign": {"agree": 3, "disagree": 0}, "on_each_pair's_order": {"agree": 2, "disagree": 0, "too_close_to_tell": 1}, "mean_difference": 0.497, "mean_absolute_difference_as_percent_of_the_mean_size": 33.6, "mean_absolute_difference_in_changes_between_members_as_percent_of_their_mean_size": 118.2}}}, {"quantity": "the reaction energy, in eV", "methods_and_checks": [{"for": ["F₂", "H₂O₂"], "about": "Plane-wave PAW DFT on slabs in the DFT code, with no zero-point terms. A learned potential proposed the structures, r²SCAN+rVV10 converged them, and any other method is a single point on those. Where 17 saddles from the same search were set against experiments, mostly for small molecules on silicon and metals, r²SCAN+rVV10's energy from the gas was off by 0.38 eV on average (70% of their mean size), and too low in 16. Against seven measured activation energies of eliminations from silanes, halodisilanes and germanes in the gas, r²SCAN+rVV10 with zero-point terms was off by 0.18 eV on average (8%), and missed our mark on the changes between like reactions (0.28 eV off, or about 100% of their mean size). On those molecules ωB97M-V (7%) and CCSD(T) (5%) met our marks. The highest step of one atom's removal didn't predict the measured activation energies of eight whole etches of Si and SiO₂, and missed our mark. Three of those, all by halogens or their atoms, had a stage for which no path to a stable product was found, and the other five were off by 0.8 eV on average (about 80%). RPBE has no dispersion term, so can put a state that dispersion binds, as it does a large adsorbed molecule, far too high. The methods' agreement is therefore also counted without it."}, {"for": ["HCl", "HF", "H₂O"], "about": "Plane-wave PAW DFT on slabs in the DFT code, with no zero-point terms. A learned potential proposed the structures, r²SCAN+rVV10 converged them, and any other method is a single point on those. Where 17 saddles from the same search were set against experiments, mostly for small molecules on silicon and metals, r²SCAN+rVV10's energy from the gas was off by 0.38 eV on average (70% of their mean size), and too low in 16. Against seven measured activation energies of eliminations from silanes, halodisilanes and germanes in the gas, r²SCAN+rVV10 with zero-point terms was off by 0.18 eV on average (8%), and missed our mark on the changes between like reactions (0.28 eV off, or about 100% of their mean size). On those molecules ωB97M-V (7%) and CCSD(T) (5%) met our marks. The highest step of one atom's removal didn't predict the measured activation energies of eight whole etches of Si and SiO₂, and missed our mark. Three of those, all by halogens or their atoms, had a stage for which no path to a stable product was found, and the other five were off by 0.8 eV on average (about 80%). RPBE has no dispersion term, so can put a state that dispersion binds, as it does a large adsorbed molecule, far too high. The methods' agreement is therefore also counted without it. A value “on a cluster” is a hybrid's on the slab, corrected to the named method on a cluster that is cut from it, and so isn't independent of that hybrid's."}], "members": [{"member": "F₂", "note": "Its own record lists a doubt. A search for the etchant's first reaction there has a record of its own. In the surface after the step F74 lies 1.6 Å under Si46, where it may not get directly from the gas.", "r²SCAN+rVV10": -6.9, "HSE06-D3(BJ)": -6.61, "rev-vdW-DF2": -6.51, "RPBE": -5.71, "ωB97M-V": -7.08}, {"member": "HCl", "r²SCAN+rVV10": -0.19, "CCSD(T) on a cluster": -0.14, "HSE06-D3(BJ)": -0.14, "rev-vdW-DF2": -0.13, "RPBE": 0.46, "ωB97M-V": -0.28}, {"member": "HF", "r²SCAN+rVV10": -0.65, "CCSD(T) on a cluster": -0.55, "HSE06-D3(BJ)": -0.42, "rev-vdW-DF2": -0.51, "RPBE": -0.04, "ωB97M-V": -0.66}, {"member": "H₂O", "r²SCAN+rVV10": -0.26, "CCSD(T) on a cluster": -0.2, "HSE06-D3(BJ)": -0.09, "rev-vdW-DF2": -0.16, "RPBE": 0.4, "ωB97M-V": -0.31}, {"member": "H₂O₂", "note": "Its own record lists a doubt. A search for the etchant's first reaction there has a record of its own.", "r²SCAN+rVV10": -3.77, "HSE06-D3(BJ)": -3.57, "rev-vdW-DF2": -3.43, "RPBE": -2.52, "ωB97M-V": -3.92}], "agreement": {"margin": 0.03, "all methods but RPBE and CCSD(T) on a cluster": {"on_each_member's_sign": {"agree": 5, "disagree": 0}, "on_each_pair's_order": {"agree": 9, "disagree": 1}}, "all methods": {"on_each_member's_sign": {"agree": 3, "disagree": 2}, "on_each_pair's_order": {"agree": 9, "disagree": 1}}, "HSE06-D3(BJ) against r²SCAN+rVV10": {"on_each_member's_sign": {"agree": 5, "disagree": 0}, "on_each_pair's_order": {"agree": 9, "disagree": 1}, "mean_difference": 0.188, "mean_absolute_difference_as_percent_of_the_mean_size": 8.0, "mean_absolute_difference_in_changes_between_members_as_percent_of_their_mean_size": 3.2}, "rev-vdW-DF2 against r²SCAN+rVV10": {"on_each_member's_sign": {"agree": 5, "disagree": 0}, "on_each_pair's_order": {"agree": 9, "disagree": 0, "too_close_to_tell": 1}, "mean_difference": 0.206, "mean_absolute_difference_as_percent_of_the_mean_size": 8.8, "mean_absolute_difference_in_changes_between_members_as_percent_of_their_mean_size": 5.3}, "ωB97M-V against r²SCAN+rVV10": {"on_each_member's_sign": {"agree": 5, "disagree": 0}, "on_each_pair's_order": {"agree": 9, "disagree": 0, "too_close_to_tell": 1}, "mean_difference": -0.096, "mean_absolute_difference_as_percent_of_the_mean_size": 4.1, "mean_absolute_difference_in_changes_between_members_as_percent_of_their_mean_size": 2.6}, "RPBE against r²SCAN+rVV10": {"on_each_member's_sign": {"agree": 3, "disagree": 2}, "on_each_pair's_order": {"agree": 10, "disagree": 0}, "mean_difference": 0.872, "mean_absolute_difference_as_percent_of_the_mean_size": 37.0, "mean_absolute_difference_in_changes_between_members_as_percent_of_their_mean_size": 10.8}, "CCSD(T) on a cluster against r²SCAN+rVV10": {"on_each_member's_sign": {"agree": 3, "disagree": 0}, "on_each_pair's_order": {"agree": 3, "disagree": 0}, "mean_difference": 0.07, "mean_absolute_difference_as_percent_of_the_mean_size": 19.1, "mean_absolute_difference_in_changes_between_members_as_percent_of_their_mean_size": 10.9}}}, {"quantity": "the adsorption energy, in eV", "methods_and_checks": ["Plane-wave PAW DFT on slabs in the DFT code, with no zero-point terms. A learned potential proposed the structures, r²SCAN+rVV10 converged them, and any other method is a single point on those. Where 17 saddles from the same search were set against experiments, mostly for small molecules on silicon and metals, r²SCAN+rVV10's energy from the gas was off by 0.38 eV on average (70% of their mean size), and too low in 16. Against seven measured activation energies of eliminations from silanes, halodisilanes and germanes in the gas, r²SCAN+rVV10 with zero-point terms was off by 0.18 eV on average (8%), and missed our mark on the changes between like reactions (0.28 eV off, or about 100% of their mean size). On those molecules ωB97M-V (7%) and CCSD(T) (5%) met our marks. The highest step of one atom's removal didn't predict the measured activation energies of eight whole etches of Si and SiO₂, and missed our mark. Three of those, all by halogens or their atoms, had a stage for which no path to a stable product was found, and the other five were off by 0.8 eV on average (about 80%). RPBE has no dispersion term, so can put a state that dispersion binds, as it does a large adsorbed molecule, far too high. The methods' agreement is therefore also counted without it. A value “on a cluster” is a hybrid's on the slab, corrected to the named method on a cluster that is cut from it, and so isn't independent of that hybrid's."], "members": [{"member": "HCl", "r²SCAN+rVV10": -0.21, "CCSD(T) on a cluster": -0.21, "HSE06-D3(BJ)": -0.25, "rev-vdW-DF2": -0.21, "RPBE": -0.03, "ωB97M-V": -0.21}, {"member": "HF", "r²SCAN+rVV10": -0.29, "CCSD(T) on a cluster": -0.26, "HSE06-D3(BJ)": -0.27, "rev-vdW-DF2": -0.27, "RPBE": -0.09, "ωB97M-V": -0.27}, {"member": "H₂O", "r²SCAN+rVV10": -0.21, "CCSD(T) on a cluster": -0.2, "HSE06-D3(BJ)": -0.21, "rev-vdW-DF2": -0.19, "RPBE": -0.01, "ωB97M-V": -0.21}], "agreement": {"margin": 0.03, "all methods but CCSD(T) on a cluster and RPBE": {"on_each_member's_sign": {"agree": 3, "disagree": 0}, "on_each_pair's_order": {"agree": 1, "disagree": 0, "too_close_to_tell": 2}}, "all methods": {"on_each_member's_sign": {"agree": 1, "disagree": 0, "too_close_to_tell": 2}, "on_each_pair's_order": {"agree": 1, "disagree": 0, "too_close_to_tell": 2}}, "HSE06-D3(BJ) against r²SCAN+rVV10": {"on_each_member's_sign": {"agree": 3, "disagree": 0}, "on_each_pair's_order": {"agree": 1, "disagree": 0, "too_close_to_tell": 2}, "mean_difference": -0.00667, "mean_absolute_difference_as_percent_of_the_mean_size": 8.5, "mean_absolute_difference_in_changes_between_members_as_percent_of_their_mean_size": 75.0}, "rev-vdW-DF2 against r²SCAN+rVV10": {"on_each_member's_sign": {"agree": 3, "disagree": 0}, "on_each_pair's_order": {"agree": 2, "disagree": 0, "too_close_to_tell": 1}, "mean_difference": 0.0133, "mean_absolute_difference_as_percent_of_the_mean_size": 5.6, "mean_absolute_difference_in_changes_between_members_as_percent_of_their_mean_size": 25.0}, "ωB97M-V against r²SCAN+rVV10": {"on_each_member's_sign": {"agree": 3, "disagree": 0}, "on_each_pair's_order": {"agree": 2, "disagree": 0, "too_close_to_tell": 1}, "mean_difference": 0.00667, "mean_absolute_difference_as_percent_of_the_mean_size": 2.8, "mean_absolute_difference_in_changes_between_members_as_percent_of_their_mean_size": 25.0}, "CCSD(T) on a cluster against r²SCAN+rVV10": {"on_each_member's_sign": {"agree": 3, "disagree": 0}, "on_each_pair's_order": {"agree": 2, "disagree": 0, "too_close_to_tell": 1}, "mean_difference": 0.0133, "mean_absolute_difference_as_percent_of_the_mean_size": 5.6, "mean_absolute_difference_in_changes_between_members_as_percent_of_their_mean_size": 37.5}, "RPBE against r²SCAN+rVV10": {"on_each_member's_sign": {"agree": 1, "disagree": 0, "too_close_to_tell": 2}, "on_each_pair's_order": {"agree": 2, "disagree": 0, "too_close_to_tell": 1}, "mean_difference": 0.193, "mean_absolute_difference_as_percent_of_the_mean_size": 81.7, "mean_absolute_difference_in_changes_between_members_as_percent_of_their_mean_size": 25.0}}}]}